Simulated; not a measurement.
{"formula": "Rb2MgPo2", "space_group": "Ibam", "property": "Bader charges", "method": {"name": "r²SCAN+rVV10, with Bader's analysis of the density", "program": "our DFT code", "known_error": "In our tests on over 100 crystals, our DFT code's and VASP's mean charges of an element differed by 0.01 e in the median, and by about 0.3 e at most, in perchlorates, where our DFT code's match a calculation with all the electrons."}, "notes": ["A Bader charge is not an oxidation state: in a salt it's usually smaller, and in an alloy it also counts how the atoms share the space.", "Our own script averages the atoms' charges, and gives any maximum of the density on a bond between two like atoms of a non-metal or metalloid to those atoms.", "The values leave out spin–orbit coupling.", "The remaining notes are on the crystal's structure and ground state.", "Nearly all the compounds of Po from which the hull is built are copies of like elements' compounds, so a missing competing phase is likelier than usual.", "Without spin–orbit coupling, the gap in r²SCAN+rVV10 of a compound of Pb, Bi or Po can be far wider than the real one, as it is in PbTe and Bi₂Te₃.", "With spin–orbit coupling a gap in r²SCAN+rVV10 is usually too narrow, so it needn't be nearer the real one than the gap without."], "values": {"mean_charges_e": {"Rb": 0.77, "Mg": 1.55, "Po": -1.55}, "mean_basin_volumes_Å3": {"Rb": 32.5, "Mg": 7.9, "Po": 69.6}}, "structure": {"cell": {"a": 7.848, "b": 14.974, "c": 7.284}, "sites": [["Rb", "8j", 0.1732, 0.3566, 0], ["Mg", "4a", 0, 0, 0.25], ["Po", "8j", 0.1982, 0.1084, 0]], "relaxed_in": "r²SCAN+rVV10", "starting_structure": "a guess, made by putting other elements into another crystal's structure, with its cell estimated from like compounds, by learned potentials and a fit to DFT's volumes"}, "ground_state": {"method": "r²SCAN+rVV10", "program": "our DFT code", "energy_above_hull_meV_per_atom": 0, "magnetic_order": "none"}, "run_times": {"this_property": ["Our DFT code, r²SCAN+rVV10 single point with Bader charges (10 atoms, 96 k-points): 53 s on 4 vCPUs (Intel Xeon)."]}}